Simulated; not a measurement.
{"formula": "Sr2Mg3In4", "space_group": "Cmce", "property": "Bader charges", "method": {"name": "r²SCAN, with Bader's analysis of the density", "program": "our DFT code", "known_error": "In our tests on over 100 crystals, our DFT code's and VASP's mean charges of an element differed by 0.01 e in the median, and by about 0.3 e at most, in perchlorates, where our DFT code's match a calculation with all the electrons."}, "notes": ["Sites are numbered by element in the order of the structure's list, and are given only where an element's atoms differ by 0.05 e or more.", "A Bader charge is not an oxidation state: in a salt it's usually smaller, and in an alloy it also counts how the atoms share the space.", "Our own script averages the atoms' charges, and gives any maximum of the density on a bond between two like atoms of a non-metal or metalloid to those atoms.", "Electrons between the atoms, as in an electride, count as an atom's unless the density has a maximum there."], "structure": {"cell": {"a": 6.575, "b": 17.932, "c": 8.496}, "sites": [["Sr", "8f", 0, 0.1008, 0.397], ["Mg", "4a", 0, 0, 0], ["Mg", "8e", 0.25, 0.2651, 0.25], ["In", "8e", 0.25, 0.4322, 0.25], ["In", "8f", 0, 0.1701, 0.008]], "relaxed_in": "r²SCAN", "starting_structure": "a calculated one from the Alexandria database"}, "values": {"mean_charges_e": {"Sr": 1.3, "Mg": 1.27, "In": -1.61}, "charges_of_unlike_sites_e": {"Mg1": 1.31, "Mg2": 1.25, "In1": -1.31, "In2": -1.9}, "mean_basin_volumes_Å3": {"Sr": 22.1, "Mg": 10.4, "In": 43.7}}, "ground_state": {"method": "r²SCAN", "program": "our DFT code", "energy_above_hull_meV_per_atom": 68, "magnetic_order": "none"}, "run_times": {"this_property": ["Our DFT code, r²SCAN single point with Bader charges (18 atoms, 200 k-points): 12 s on 16 vCPUs (AMD EPYC)."]}}